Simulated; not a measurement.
{"formula": "Ba2CuF7", "space_group": "C2/c", "property": "dielectric response", "method": {"name": "r²SCAN perturbation theory, at 0 K", "program": "dft", "known_error": "In our tests against measurements, in r²SCAN, electronic permittivities under 5, in transition metals' compounds, were typically 10% off (4 crystals), and static ones under 20 were 4% off (85, mostly measured at room temperature)."}, "notes": ["In our tests on crystals that have gaps under 1.5 eV and no Pb or Bi, the electronic permittivity was up to 40% off.", "Our six compounds of Cu had electronic permittivities 15 to 38% too high.", "The indices and the reflectance, at normal incidence, hold well below the gap and above the vibrations, and the polarisability is by Clausius and Mossotti's relation. A single permittivity is a mean over directions, and the single index and the reflectance follow from the mean electronic permittivity. The principal indices are listed lowest first, and the birefringence is their spread.", "Tensors have x along a and y in the plane of a and b, and a Born tensor is that of the atom at its site's listed position, with a row for each direction of the field. An element's sites are numbered in the structure's order.", "The listed frequencies are harmonic, at Γ and transverse, with each degenerate set given once. Stability away from Γ wasn't calculated.", "The remaining notes are on the crystal's structure and ground state.", "In our tests on oxides and fluorides of Cu or Ag that is beyond divalent, the gap in r²SCAN was typically 45 to 65% narrower than HSE06's, which may itself be too wide."], "caution": "Some of these results are doubtful; see the notes after them.", "structure": {"cell": {"a": 12.308, "b": 8.178, "c": 8.421, "beta": 131.87}, "sites": [["Ba", "8f", 0.1698, 0.0886, 0.0845], ["Cu", "4e", 0, 0.3724, 0.25], ["F", "4e", 0, 0.1081, 0.25], ["F", "8f", 0.0814, 0.3783, 0.14], ["F", "8f", 0.1308, 0.1762, 0.7474], ["F", "8f", 0.1779, 0.3977, 0.4998]], "relaxed_in": "r²SCAN", "starting_structure": "a calculated one from the Alexandria database"}, "values": {"static_permittivity": 11.8, "electronic_permittivity": 2.79, "ionic_permittivity": 8.97, "refractive_index": 1.67, "principal_refractive_indices": [1.535, 1.699, 1.765], "birefringence": 0.23, "reflectance_below_the_gap": 0.063, "electronic_polarisability_Å3_per_formula_unit": 14.1, "static_permittivity_tensor": [[19.1, 0, -0.8], [0, 7.75, 0], [-0.8, 0, 8.39]], "electronic_permittivity_tensor": [[2.91, 0, 0.07], [0, 2.36, 0], [0.07, 0, 3.09]], "born_charges_e": [{"site": "Ba", "mean": 2.72, "tensor": [[2.63, -0.25, 0.05], [0.05, 2.56, 0.18], [-0.07, 0.09, 2.96]]}, {"site": "Cu", "mean": 2.02, "tensor": [[2.31, 0, 0.03], [0, 1.57, 0], [0.26, 0, 2.18]]}, {"site": "F1", "mean": -1.31, "tensor": [[-1.04, 0, -0.03], [0, -1.5, 0], [-0.1, 0, -1.4]]}, {"site": "F2", "mean": -0.82, "tensor": [[-1.29, 0.07, 0.29], [0.12, -0.69, -0.14], [0.28, -0.1, -0.48]]}, {"site": "F3", "mean": -1.35, "tensor": [[-1.32, -0.13, 0.02], [-0.16, -1.3, -0.21], [0.05, -0.11, -1.42]]}, {"site": "F4", "mean": -0.9, "tensor": [[-0.66, -0.1, -0.36], [-0.17, -0.61, -0.16], [-0.34, -0.11, -1.45]]}], "infrared_active_frequencies_cm-1": [36, 63, 82, 98, 104, 118, 120, 128, 133, 151, 169, 176, 181, 190, 193, 214, 240, 266, 279, 289, 325, 333, 350, 495, 570, 644, 651], "permittivity_that_each_adds": [2.91, 0.01, 1.41, 0.09, 0.5, 0.18, 0.73, 0.0, 0.0, 0.19, 0.42, 1.13, 0.16, 0.26, 0.17, 0.15, 0.27, 0.13, 0.06, 0.01, 0.01, 0.02, 0.01, 0.0, 0.0, 0.06, 0.08], "other_optical_frequencies_cm-1": [34, 52, 62, 90, 93, 103, 112, 121, 127, 139, 147, 150, 159, 168, 178, 190, 195, 209, 225, 236, 281, 290, 293, 322, 332, 357, 485, 571, 650, 654], "highest_polar_longitudinal_frequency_cm-1": 678}, "ground_state": {"method": "r²SCAN", "program": "dft", "energy_above_hull_meV_per_atom": 121, "magnetic_order": "none"}, "notes_on_the_results": {"notes": ["The least direct gap is only 1.07 eV in r²SCAN, whose gaps are usually too narrow, so the electronic permittivity and the figures that grow with it may be too large. In our tests r²SCAN's ε∞ was 7% above measurement in GaAs, but 29% in Cu₂O, whose band edge has d states.", "Of the 8.97 that the ions add to the mean permittivity, 2.91 comes from the vibration at 36 cm⁻¹ (kinetic energy 74% F and 18% Ba), 1.41 from that at 82 cm⁻¹ (83% F and 16% Ba) and 1.13 from that at 176 cm⁻¹ (82% F and 18% Ba). The polar vibrations' mean frequency, weighted by what each adds and taken over inverse squares, is 57 cm⁻¹.", "The lowest optical vibration's kinetic energy is 53% F and 43% Ba, and the highest one's 61% F and 39% Cu.", "The structure's symmetry forbids piezoelectricity."]}, "run_times": {"this_property": ["r²SCAN DFPT Γ-point phonons, permittivity and Born charges with their ground state (20 atoms, 72 k-points, further k-points of its own for the field's response): 48 s on 16 vCPUs (AMD EPYC)."]}}